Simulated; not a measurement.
{"formula": "Ca3Ga2P4", "space_group": "C2/c", "property": "point defect", "of": {"defect": "O on P's site", "site": ["P", "8f", 0.1539, 0.088, 0.9382]}, "method": {"name": "HSE06 supercell at one k-point, with the atoms held where r²SCAN left them after a search in PBEsol, and corrected for its size", "program": "VASP 6.6.1, with our DFT code for the band gap and the permittivities, and pydefect 0.10.1 for the correction", "known_error": "Twenty donors' levels were 0.13 eV from measured ones on average, but the eight deeper than 0.1 eV were 0.3 off and the worst 1.2."}, "notes": ["Only the nearest neighbours are listed, so longer bonds may be left out.", "The remaining notes are on the crystal's structure and ground state.", "The gap in r²SCAN is typically 20 to 30% too narrow, by our tests."], "values": {"host_band_gap_eV": 1.69, "stable_charges": [1, -1], "further_charges_may_be_stable": true, "transition_levels": [{"charges": "+1/-1", "above_valence_band_eV": 0.98, "below_conduction_band_eV": 0.7}]}, "structure": {"cell": {"a": 12.619, "b": 9.851, "c": 6.454, "beta": 91.02}, "sites": [["Ca", "4e", 0, 0.1004, 0.25], ["Ca", "8f", 0.1215, 0.3728, 0.9759], ["Ga", "8f", 0.2026, 0.1213, 0.5918], ["P", "8f", 0.1141, 0.3279, 0.4785], ["P", "8f", 0.1539, 0.088, 0.9382]], "relaxed_in": "r²SCAN", "starting_structure": "a calculated one from the Materials Project"}, "ground_state": {"method": "r²SCAN", "program": "our DFT code", "energy_above_hull_meV_per_atom": 0, "magnetic_order": "none"}, "notes_on_the_results": {"notes": ["Charges from +1 to −1 were calculated, in a supercell of 54 atoms whose images lie 9.9 Å apart. There, at one mean-value k-point, away from Γ, VASP relaxed ten defect structures with PBEsol, and then, with r²SCAN, the best at each charge that the defect held. A relaxation stops, often at its first step in the second functional, once it is predicted to gain under 4 meV more in the first or 8 meV in the second, and that gain is counted. One that runs out of steps may have up to 50 meV left. The size correction (after Kumagai and Oba) uses a static permittivity of 15 to 24 by axis. Of two sites it is on the one that is lowest at a charge of +1, by 0.51 eV in PBEsol. Its other charges were started only there, and on another site its levels may differ.", "VASP then ran HSE06 on four of the defect's structures and on the perfect cell, with the atoms held. Those are the states that were stable in r²SCAN or might become so, and the hybrid hasn't tested any other charge. The valence-band top is the perfect cell's highest level, moved by r²SCAN's step from its k-point to the true top, and the gap of 1.7 eV is HSE06's by our DFT code.", "As the Fermi level rises through the gap, the defect's charge goes from +1 to −1. (+1/−1) lies 0.98 eV above the valence-band top and 0.70 eV below the conduction-band bottom. It takes more than one electron at once, but there the charge 0 lies 0.07 eV higher, so near that a negative U isn't shown.", "Counting from the valence-band top, the study from r²SCAN's energies, in the same gap, has (+1/−1) at 0.92 eV.", "At a charge of +1, it has 2 Ga at 2.00 to 2.04 Å and 2 Ca at 2.48 to 2.63 Å, where P had 2 Ga at 2.36 Å and 4 Ca at 2.82 to 2.93 Å (of which 2 Ca are now 3.34 Å away), and lies 0.5 Å off the site. At a charge of −1, it has 1 Ga at 1.88 Å and 2 Ca at 2.19 to 2.24 Å, where P had 2 Ga at 2.36 Å and 4 Ca at 2.82 to 2.93 Å (of which 2 Ca are now 3.32 to 3.81 Å away and 1 Ga is now 2.80 Å away), and lies 0.9 Å off the site."]}, "run_times": {"this_property": ["Our DFT code, r²SCAN single point (18 atoms, 24 k-points): 9 s on 4 vCPUs (AMD EPYC).", "Our DFT code, HSE06 single point with band energies (18 atoms, 50 k-points, bands at 3 k-points): 3.1 min on 32 vCPUs (AMD EPYC).", "Our DFT code, r²SCAN single point with band energies (18 atoms, 50 k-points, bands at 4 k-points): 15 s on 4 vCPUs (AMD EPYC).", "Our DFT code, r²SCAN DFPT Γ-point phonons, permittivity and Born charges with their ground state (18 atoms, 72 k-points, further k-points of its own for the field's response): 3.2 min on 16 vCPUs (AMD EPYC).", "pydefect, finite-size charge corrections, 14 runs: 2 to 3 s each on 4 vCPUs, summing to 31 s.", "Its runs, timed or not, include those on the perfect crystal, and the semilocal search for the defect's structures."]}}